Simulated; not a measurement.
{"formula": "Y3Zn2In2", "space_group": "C2/m", "property": "relaxed structure and formation energy", "method": {"name": "r²SCAN", "program": "dft", "known_error": "On alloys and other crystals with few anions or none in our tests, it missed measured formation enthalpies by 0.05 eV per atom and volumes by 1.5% on average. Its competing phases and elements may have used any of our builds. Put on one zero, their energies agreed within 0.13 meV per atom in nine of ten, but about one magnetic run in fifty ended in another state."}, "notes": ["A learned potential took the relaxation's first steps, and DFT finished it. No distortion of lower symmetry was looked for, except any that an order of spins or orbitals brings, so the crystal may be unstable against one.", "The hull is built from a list of measured and predicted phases of these elements, in the same method. Most of those were relaxed by a learned potential and then loosely by DFT, which in a few left the potential's cell as it was.", "In our tests the cohesive energies of 22 transition metals missed by 0.4 eV per atom on average, and a compound carries its elements' errors in proportion.", "The states at the Fermi level are averaged over about 0.1 eV.", "A label such as Y1 counts that element's sites, in the structure's order.", "The formation energy is relative to hcp Y (ferromagnetic in r²SCAN, unlike the real metal; the moments lower that metal by about 40 meV per Y atom), hcp Zn and tetragonal In.", "Our list of phases has no other structure of this formula, so none was compared."], "structure": {"cell": {"a": 11.042, "b": 4.434, "c": 7.447, "beta": 108.23}, "sites": [["Y", "2a", 0, 0, 0], ["Y", "4i", 0.1674, 0, 0.639], ["Zn", "4i", 0.3104, 0, 0.0458], ["In", "4i", 0.4557, 0, 0.6799]], "relaxed_in": "r²SCAN", "before_relaxation": {"source": "a calculated one from the Alexandria database", "space_group": "C2/m", "cell": {"a": 11.079, "b": 4.523, "c": 7.287, "beta": 106.87}, "sites": [["Y", "2a", 0, 0, 0], ["Y", "4i", 0.1663, 0, 0.6319], ["Zn", "4i", 0.309, 0, 0.0487], ["In", "4i", 0.4556, 0, 0.6823]]}}, "values": {"formation_energy_eV_per_atom": -0.508, "energy_above_hull_meV_per_atom": 54, "cohesive_energy_eV_per_atom": 3.38, "band_gap_eV": 0.0, "states_at_fermi_level_per_eV_per_atom": 0.61, "unenhanced_sommerfeld_coefficient_mJ_per_K2_per_mol_of_atoms": 1.44, "density_g_per_cm3": 6.01, "volume_Å3_per_atom": 24.73, "magnetic_order": "none", "dimensions_of_bonding": 3, "is_polar": false, "nearest_neighbours_Å": {"Zn–Zn": 2.57, "Zn–In": 2.75, "Y–Zn": 2.95}, "neighbours": {"Y1": "6 Zn (4 at 3.14 and 2 at 3.34 Å), 4 In at 3.18 Å and 2 Y at 3.71 Å", "Y2": "3 Zn (1 at 2.95 and 2 at 3.18 Å), 5 In (1 at 3.10, 2 at 3.22 and 2 at 3.30 Å) and 2 Y at 3.63 and 3.71 Å", "Zn": "2 Zn at 2.57 Å, 1 In at 2.75 Å and 6 Y at 2.95 to 3.34 Å", "In": "1 Zn at 2.75 Å, 7 Y at 3.10 to 3.30 Å and 1 In at 3.13 Å"}, "lowest_mixture_of_other_formulas": [{"formula": "YZnIn", "space_group": "P6_3mc", "share_of_atoms": 0.429, "formation_energy_eV_per_atom": -0.593, "structure_is_by_analogy": true}, {"formula": "Y3In2", "space_group": "I4/mcm", "share_of_atoms": 0.357, "formation_energy_eV_per_atom": -0.592, "structure_is_by_analogy": true}, {"formula": "YZn2", "space_group": "Imma", "share_of_atoms": 0.214, "formation_energy_eV_per_atom": -0.453, "structure_is_by_analogy": true}], "energy_above_that_mixture_meV_per_atom": 54}, "notes_on_the_results": {"notes": ["No lower state came from starting with parallel or opposed spins. The first, coarse run had moments, which died in the relaxation."]}, "run_times": {"relaxation_and_ground_state": ["The learned potential PET-MAD, first guess at the structure, which DFT may not use (7 atoms): 16 s on 4 vCPUs (AMD EPYC).", "r²SCAN single point, 8 runs (7 atoms): from 8 s (192 k-points, light settings) to 30 s (192 k-points, spin-polarised, light settings) on 4 vCPUs, summing to 2.4 min.", "r²SCAN single point, 5 runs: from 11 s (7 atoms, 576 k-points) to 20 s (14 atoms, 120 k-points, spin-polarised, light settings) on 16 vCPUs (AMD EPYC), summing to 77 s.", "r²SCAN relaxation, 2 runs (7 atoms, 240 k-points, spin-polarised, 7 steps): 26 to 27 s each on 16 vCPUs (AMD EPYC).", "r²SCAN single point with band energies (7 atoms, 288 k-points, bands at 369 k-points): 13 s on 16 vCPUs (AMD EPYC).", "Together these used 49 vCPU-minutes."]}}